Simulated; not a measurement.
{"formula": "Ca3Al2As4", "space_group": "Pnnm", "property": "lattice thermal conductivity", "of": {"temperature_K": 300}, "method": {"name": "the phonons' Boltzmann equation with three-phonon, four-phonon and isotope scattering, and wave-like tunnelling between branches, on forces from r²SCAN", "program": "The DFT code, phono3py 4.13 and FourPhonon 1.3, with our own scripts for the force constants", "known_error": "In our test of r²SCAN near 300 K on 44 crystals that are bonded in three dimensions, it lay typically 13% above single crystals' measured values and 50% above polycrystals', and one in ten was off by a factor of 2."}, "notes": ["The crystal is taken as perfectly ordered, and any mixing of its elements on one kind of site, as in a solid solution, would usually lower the conductivity, and greatly if their masses differ widely.", "The conductivity is a mean over directions, for the perfect lattice as it is at 0 K, whether or not that survives to this temperature.", "The force constants were fitted to the forces in 78 randomly displaced supercells, with Born charges found by perturbation theory with r²SCAN.", "The strongest bonds set the cubic forces' share, which says little of a loosely held atom.", "The carriers' medians are weighted by the heat that each mode carries, and that of the free path needn't be the product of the other two. These medians follow whichever modes still carry the heat, so more scattering can raise them.", "The carriers' speed along a direction is only its part that way, and the figures that name no direction are of the mean.", "Branches are counted from the lowest at each wavevector.", "The phonons' mesh has 405 wavevectors, and a listed mode's share of the heat is that of all its equivalent wavevectors together. The modes nearest Γ also stand for the longer waves that the mesh misses, so their shares, and those of the lowest frequencies, depend on the mesh.", "Tunnelling between branches is in the conductivity, and is left out of the shares of the heat and of the medians.", "An element's sites are numbered in the order in which the structure lists them.", "Wavevectors q are in the reciprocal axes of the conventional cell.", "The remaining notes are on the crystal's structure and ground state.", "The gap in r²SCAN is typically 20 to 30% too narrow, by our tests."], "structure": {"cell": {"a": 6.719, "b": 15.662, "c": 4.123}, "sites": [["Ca", "2a", 0, 0, 0], ["Ca", "4g", 0.2898, 0.1995, 0], ["Al", "4g", 0.1247, 0.4177, 0], ["As", "4g", 0.2387, 0.5679, 0], ["As", "4g", 0.2556, 0.8376, 0]], "relaxed_in": "r²SCAN", "starting_structure": "a calculated one from the Alexandria database"}, "values": {"conductivity_W_per_m_K": 4.2, "conductivity_by_axis_W_per_m_K": {"a": 2.6, "b": 2.8, "c": 7.2}, "isotopically_pure_conductivity_W_per_m_K": 4.2, "conductivity_in_100_nm_grains_W_per_m_K": 3.0, "conductivity_by_axis_within_one_100_nm_grain_W_per_m_K": {"a": 1.8, "b": 2.1, "c": 5.0}, "frequency_below_which_heat_is_carried_in_100_nm_grains_cm-1": {"50%": 82, "90%": 179}, "percent_of_heat_by_the_lowest_three_branches_in_100_nm_grains": 36, "lattice_thermal_diffusivity_mm2_per_s": 2.6, "isochoric_heat_capacity_MJ_per_m3_K": 1.59, "heat_carriers": {"median_free_path_nm": 24, "median_speed_km_per_s": 2.5, "median_lifetime_ps": 9.8, "percent_of_heat_capacity_that_carries_half_the_heat": 1.5}, "heat_carriers_along_the_best_direction": {"median_speed_km_per_s": 2.1, "median_lifetime_ps": 9.1, "percent_of_heat_capacity_that_carries_half_the_heat": 1.2}, "heat_carriers_along_the_worst_direction": {"median_speed_km_per_s": 1.5, "median_lifetime_ps": 11, "percent_of_heat_capacity_that_carries_half_the_heat": 0.62}, "frequency_below_which_heat_is_carried_cm-1": {"50%": 61, "90%": 152}, "percent_of_heat_by_frequency_cm-1": {"0 to 25": 11, "25 to 50": 27, "50 to 75": 20, "75 to 100": 15, "100 to 125": 10, "125 to 150": 6, "150 to 175": 3, "175 to 200": 2, "200 to 225": 1, "over 225": 4}, "percent_of_heat_by_branch": {"1": 17, "2": 15, "3": 16, "4": 10, "5": 7, "6": 3, "7 to 54": 32}, "modes_that_carry_the_most_heat": [{"branch": 3, "at": "q = (0, 0, 1/15)", "equivalent_wavevectors": 2, "frequency_cm-1": 31, "speed_km_per_s": 5.7, "lifetime_ps": 89, "percent_of_heat": 5.5}, {"branch": 3, "at": "q = (1/9, 0, 1/15)", "equivalent_wavevectors": 4, "frequency_cm-1": 41, "speed_km_per_s": 5.3, "lifetime_ps": 33, "percent_of_heat": 3.3}, {"branch": 2, "at": "q = (1/9, 0, 0)", "equivalent_wavevectors": 2, "frequency_cm-1": 18, "speed_km_per_s": 3.2, "lifetime_ps": 140, "percent_of_heat": 2.8}, {"branch": 1, "at": "q = (0, 0, 1/15)", "equivalent_wavevectors": 2, "frequency_cm-1": 18, "speed_km_per_s": 3.3, "lifetime_ps": 130, "percent_of_heat": 2.8}, {"branch": 2, "at": "q = (0, 1/3, 1/15)", "equivalent_wavevectors": 4, "frequency_cm-1": 30, "speed_km_per_s": 3.2, "lifetime_ps": 41, "percent_of_heat": 1.8}, {"branch": 2, "at": "q = (1/9, 1/3, 1/15)", "equivalent_wavevectors": 8, "frequency_cm-1": 34, "speed_km_per_s": 3.0, "lifetime_ps": 26, "percent_of_heat": 1.7}, {"branch": 5, "at": "q = (1/9, 1/3, 1/15)", "equivalent_wavevectors": 8, "frequency_cm-1": 56, "speed_km_per_s": 4.2, "lifetime_ps": 12, "percent_of_heat": 1.5}, {"branch": 4, "at": "q = (1/9, 1/3, 0)", "equivalent_wavevectors": 4, "frequency_cm-1": 45, "speed_km_per_s": 4.6, "lifetime_ps": 16, "percent_of_heat": 1.4}], "heat_capacity_weighted_anharmonic_linewidth_percent_of_frequency": 1.1, "cubic_forces_at_classical_thermal_displacements_percent_of_harmonic": 18, "four_phonon_percent_of_heat_carrying_phonons_scattering": 10, "tunnelling_percent_of_conductivity": 5}, "ground_state": {"method": "r²SCAN", "program": "dft", "energy_above_hull_meV_per_atom": 0, "magnetic_order": "none"}, "notes_on_the_results": {"notes": ["The conductivity would be 13% higher without four-phonon scattering, and 2% lower in the relaxation-time approximation.", "Our own correction for the longest sound waves, which phono3py's mesh samples poorly, gives 11% of the conductivity.", "The grains' walls are taken to scatter every phonon. The conductivity in grains includes 0.22 W/(m K) of tunnelling, which was calculated again with the walls' scattering added to the modes' widths. The values by axis within one grain include tunnelling.", "Tunnelling isn't calculated again for the mean values without four-phonon scattering and with one isotope of each element, but is held at 0.22 W/(m K).", "By the fitted force constants, the lowest optical mode at Γ is 46 cm⁻¹, moving the atoms mostly along a, with 74% of its kinetic energy on As (41% on As1 and 33% on As2), 14% on Al and 13% on Ca (11% on Ca1); and the lowest mode of the waves that double the cell, at q = (0, 1/2, 0), is 29 cm⁻¹, moving the atoms mostly along a, with 65% of its kinetic energy on As (33% on As1 and 32% on As2), 23% on Ca (14% on Ca2) and 12% on Al. Under 40 cm⁻¹ the fit can be off by tens of cm⁻¹, and can hide a weak instability. A mode can be low because its atoms are heavy, so these shares needn't show which atom is held most loosely.", "A separate calculation of its harmonic spectrum, by frozen waves, found no imaginary mode at its own wavevectors."]}, "run_times": {"this_property": ["Drawing of randomly displaced supercells: 1 s on 4 vCPUs (AMD EPYC).", "r²SCAN single point, 82 runs: from 6 s (54 atoms, 4 k-points) to 63 s (90 atoms, 12 k-points) on 16 vCPUs (AMD EPYC), summing to 25 min.", "r²SCAN DFPT permittivity and Born charges with their ground state (18 atoms, 48 k-points, 416-point k-mesh for the density and further k-points of its own for the field's response): 3.2 min on 16 vCPUs (AMD EPYC).", "phono3py and FourPhonon, phonon Boltzmann transport with three-phonon scattering and randomly sampled four-phonon processes, after a fit of force constants to given forces (18 atoms, 405 three-phonon q-points): 5.0 min on 16 vCPUs (AMD EPYC).", "Together these used 9.0 vCPU-hours."]}}